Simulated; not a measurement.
{"formula": "AgHg2O2(NO3)", "space_group": "Pnma", "property": "spin–orbit splittings at the band edges", "method": {"name": "r²SCAN with spin–orbit coupling", "program": "dft", "known_error": "In our tests on 11 semiconductors with no atom heavier than tellurium, r²SCAN's split-off energies were typically 5% under the measured ones (in Carrier and Wei, arXiv:cond-mat/0403409), while its gaps are usually too narrow, and its spin splittings have had only one test against measurement (Sakano et al., arXiv:1205.3005)."}, "notes": ["The bands, and so the gap, were made self-consistent with spin–orbit coupling, with no atom moved.", "The crystal has an inversion, which with time reversal keeps every level twofold, so no band's spins are split.", "Coordinates of k are in the reciprocal axes of the conventional cell.", "The remaining notes are on the crystal's structure and ground state.", "r²SCAN+rVV10 puts Cu's and Ag's filled d levels too high, so such a compound's gap is typically 0.8 to 1.5 eV too narrow, and can close."], "structure": {"cell": {"a": 6.039, "b": 6.719, "c": 12.431}, "sites": [["Ag", "4c", 0.2857, 0.25, 0.1505], ["Hg", "8d", 0.2055, 0.4992, 0.3971], ["N", "4c", 0.2941, 0.25, 0.6445], ["O", "4c", 0.1671, 0.25, 0.7235], ["O", "4c", 0.3305, 0.25, 0.3276], ["O", "4c", 0.395, 0.25, 0.9744], ["O", "8d", 0.1412, 0.5891, 0.1036]], "relaxed_in": "r²SCAN+rVV10", "starting_structure": "a measured one from the Crystallography Open Database"}, "values": {"r²SCAN_gap_without_the_coupling_eV": 0.88, "r²SCAN_gap_with_the_coupling_eV": 0.88, "valence_top_at": "near k = (0.25, 0.08, 0)", "conduction_bottom_at": "Γ", "valence_spin_splitting_meV": 0, "valence_spin_splitting_coefficient_α_eV_Å": 0, "conduction_spin_splitting_meV": 0, "conduction_spin_splitting_coefficient_α_eV_Å": 0}, "ground_state": {"method": "r²SCAN+rVV10", "program": "dft", "energy_above_hull_meV_per_atom": 0, "magnetic_order": "none"}, "notes_on_the_results": {"notes": ["Without the coupling, neither edge is a threefold level that lies clear of the other bands, so no split-off energy is given."]}, "run_times": {"this_property": ["r²SCAN single point (36 atoms, 24 k-points): 25 s on 4 vCPUs (AMD EPYC).", "r²SCAN single point (36 atoms, 72 k-points): 14 s on 16 vCPUs (AMD EPYC).", "r²SCAN single point with band energies, 2 runs (36 atoms, 48 k-points): 17 s (bands at 11 k-points) and 32 s (bands at 87 k-points) on 16 vCPUs (AMD EPYC).", "r²SCAN+SOC single point with band energies (36 atoms, 36 k-points, with a search for the band edges over many further k-points): 60 s on 16 vCPUs (AMD EPYC).", "Together these used 34 vCPU-minutes."]}}